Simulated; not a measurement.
{"material": "amorphous Sc₀.₆Mg₀.₄O₁.₃ on 4H-SiC", "family": "amorphous insulators on GaN and silicon carbide", "design": {"channel": "4H-SiC", "host": "Sc", "guest": "Mg", "share": 0.4, "nitrogen": 0}, "what": "one cell of amorphous Sc₀.₆Mg₀.₄O₁.₃", "formula": "Mg20Sc30O65", "method": "Quenched from the melt with the learned potential PET-MAD, which also gave the vibrations, and relaxed with its cell in r²SCAN (our DFT code). The gap with vibrations is from one snapshot, so its difference from the gap at rest is noisy. A gap is at Γ. It passes over one filled level for every 20 anions, and up to as many empty ones that are spread over fewer than ten atoms. The optical permittivity is from r²SCAN in VASP.", "check_against_measurements": {"summary": "Barriers for holes were compared with 18 photoemission values from three groups, mostly of simple oxides on GaN. A change of insulator within one group's values was 0.63 eV off, against 1.03 eV for predicting no change, but among the metal oxides alone it was hardly better than predicting no change. Barriers for electrons failed the same check (1.6 eV off, no better than no change), and oxynitrides, the interface's own dipole and the other properties are unchecked.", "properties": {"barrier for holes": {"bar": "missed, with an error in a change of 0.63 eV, where 0.5 was allowed and predicting no change gives 1.03", "least_change_taken_as_resolved": "0.65 eV"}}, "failed": {"barrier for electrons": "an error in a change of 1.63 eV, against a bar of 0.50 and 1.60 for predicting no change"}}, "known_limit": "Against 12 measured cases on GaN and SiC, ten of this method's conduction edges were within about 0.8 eV, as often high as low. MgO's was about 3 eV too low, and that of an oxide of Al and Ti 1.5 eV too high. So a change in the barrier for electrons between insulators was no better than predicting none.", "caveats": ["By our own rule, a cell is partly crystallised if its cations' strongest Bragg peak is over half a perfect crystal's. Glassy ones have 0.15 to 0.4 of it, and some lie between.", "The hybrid's gaps of these glasses can miss those of real films by about 2 eV either way. Silica's is 9.9 eV against a measured 8.9 (Afanas'ev and Stesmans, 2000), and MgO's barriers on GaN are 2.3 eV for holes and 0.1 for electrons, against a measured 1.2 and 2.8 (Supardan and colleagues, 2019)."], "quench_ps": 14.4, "partly_crystallised": false, "density_g_cm3": 3.389, "optical_permittivity_zz": 3.674, "gap_ev": {"r2scan": 4.278, "hse06": 5.341, "dielectric_dependent_pbe0": 6.29, "dielectric_dependent_pbe0_with_vibrations": 6.013}, "cations": {"Mg": {"anions_around": 4.8, "median_bond_angstrom": 2.04}, "Sc": {"anions_around": 5.767, "median_bond_angstrom": 2.093}}, "largest_force_left_ev_angstrom": 0.049, "structure_from_learned_potential": {"lattice_angstrom": [[11.225, 0.0, 0.0], [0.0, 11.225, 0.0], [0.0, 0.0, 11.225]], "sites_fractional": [["Sc", 0.4547, 0.491, 0.741], ["Mg", 0.7705, 0.753, 0.0087], ["Mg", 0.9749, 0.6322, 0.6051], ["Mg", 0.4615, 0.0345, 0.4456], ["Sc", 0.6074, 0.8628, 0.1792], ["O", 0.8884, 0.0982, 0.2029], ["O", 0.9428, 0.7443, 0.2566], ["O", 0.19, 0.1254, 0.9786], ["Sc", 0.9389, 0.636, 0.8517], ["Sc", 0.5086, 0.5688, 0.0029], ["O", 0.5662, 0.422, 0.1004], ["O", 0.4772, 0.9023, 0.5656], ["Mg", 0.4945, 0.7929, 0.9086], ["O", 0.8135, 0.0195, 0.7013], ["O", 0.2751, 0.8032, 0.6909], ["O", 0.8883, 0.4504, 0.8823], ["O", 0.8934, 0.0838, 0.9551], ["O", 0.9945, 0.8101, 0.5598], ["O", 0.0857, 0.5265, 0.1623], ["Mg", 0.6331, 0.9905, 0.6714], ["O", 0.9719, 0.3034, 0.0896], ["Sc", 0.2045, 0.9249, 0.9826], ["Mg", 0.7111, 0.2126, 0.4668], ["Mg", 0.5467, 0.53, 0.4899], ["Sc", 0.1997, 0.9288, 0.2719], ["Sc", 0.8744, 0.9458, 0.5504], ["Sc", 0.2397, 0.6579, 0.8026], ["O", 0.7255, 0.8356, 0.5598], ["O", 0.972, 0.2348, 0.7824], ["Mg", 0.0636, 0.725, 0.1233], ["O", 0.6098, 0.4864, 0.8725], ["Sc", 0.9238, 0.9184, 0.2204], ["Sc", 0.4004, 0.3966, 0.1605], ["O", 0.5881, 0.1282, 0.5553], ["O", 0.4158, 0.2326, 0.257], ["O", 0.8114, 0.4783, 0.1959], ["O", 0.5823, 0.8431, 0.7736], ["Sc", 0.5864, 0.8084, 0.4403], ["O", 0.449, 0.6823, 0.4351], ["Sc", 0.5919, 0.3155, 0.9328], ["O", 0.4516, 0.3141, 0.8027], ["Sc", 0.0575, 0.3939, 0.775], ["O", 0.9459, 0.5943, 0.4373], ["Mg", 0.8632, 0.2646, 0.9265], ["Sc", 0.7385, 0.4468, 0.7324], ["O", 0.3641, 0.5802, 0.1564], ["O", 0.3736, 0.9154, 0.9123], ["O", 0.284, 0.9375, 0.4273], ["O", 0.8376, 0.0894, 0.4562], ["Sc", 0.9366, 0.4815, 0.0643], ["Sc", 0.9994, 0.1294, 0.3942], ["O", 0.2344, 0.3365, 0.1128], ["O", 0.2891, 0.5308, 0.6913], ["O", 0.7771, 0.8891, 0.1142], ["O", 0.0398, 0.4583, 0.61], ["O", 0.5492, 0.9407, 0.3281], ["Mg", 0.0291, 0.1271, 0.0765], ["Sc", 0.3031, 0.2928, 0.9174], ["O", 0.0677, 0.686, 0.7461], ["O", 0.1896, 0.7276, 0.9883], ["O", 0.8248, 0.7874, 0.8457], ["O", 0.0312, 0.9434, 0.3625], ["O", 0.4177, 0.6458, 0.8645], ["O", 0.6001, 0.5758, 0.6558], ["O", 0.3587, 0.1711, 0.4968], ["Sc", 0.2867, 0.1549, 0.1449], ["Sc", 0.3152, 0.6138, 0.3281], ["O", 0.5933, 0.7319, 0.039], ["Mg", 0.9, 0.9521, 0.8414], ["Sc", 0.1085, 0.3565, 0.2439], ["Mg", 0.8273, 0.1959, 0.692], ["O", 0.2862, 0.0689, 0.6971], ["O", 0.6815, 0.7452, 0.2979], ["O", 0.0637, 0.92, 0.1108], ["Sc", 0.3829, 0.3254, 0.4179], ["O", 0.9171, 0.6592, 0.0285], ["O", 0.9647, 0.3092, 0.3539], ["Mg", 0.1068, 0.845, 0.6889], ["Sc", 0.6464, 0.4301, 0.2674], ["Mg", 0.1966, 0.501, 0.5462], ["Sc", 0.7652, 0.0662, 0.0685], ["O", 0.2348, 0.4278, 0.3767], ["O", 0.3028, 0.9789, 0.1375], ["O", 0.4623, 0.3856, 0.5694], ["Sc", 0.1188, 0.125, 0.7598], ["O", 0.703, 0.5183, 0.4093], ["O", 0.1992, 0.2875, 0.7765], ["O", 0.5152, 0.0749, 0.7809], ["O", 0.0782, 0.9533, 0.8219], ["O", 0.7155, 0.2379, 0.057], ["O", 0.118, 0.5108, 0.9012], ["O", 0.065, 0.0975, 0.5671], ["Mg", 0.23, 0.0645, 0.5312], ["Mg", 0.3309, 0.7882, 0.5228], ["Mg", 0.4747, 0.0537, 0.9523], ["Sc", 0.2213, 0.5492, 0.0414], ["O", 0.4395, 0.2117, 0.0234], ["O", 0.5859, 0.0243, 0.0857], ["O", 0.3659, 0.4508, 0.9718], ["O", 0.6799, 0.2597, 0.2994], ["O", 0.1908, 0.7497, 0.2626], ["O", 0.8348, 0.5982, 0.7027], ["O", 0.1404, 0.1559, 0.2553], ["Mg", 0.8424, 0.2745, 0.2143], ["Mg", 0.5658, 0.184, 0.1728], ["O", 0.2048, 0.6604, 0.4742], ["O", 0.7903, 0.3326, 0.5846], ["Mg", 0.9125, 0.4191, 0.4872], ["Sc", 0.6998, 0.7293, 0.706], ["Sc", 0.4535, 0.2015, 0.6583], ["Sc", 0.0582, 0.7408, 0.3988], ["Sc", 0.8166, 0.624, 0.3158], ["Sc", 0.3983, 0.9343, 0.7302], ["O", 0.4742, 0.4578, 0.3284], ["O", 0.7221, 0.2789, 0.8134]]}, "structure_after_r2scan": {"lattice_angstrom": [[11.13, -0.081, -0.098], [-0.081, 11.243, -0.202], [-0.098, -0.202, 11.261]], "sites_fractional": [["Sc", 0.4539, 0.4865, 0.7387], ["Mg", 0.7708, 0.7544, 0.0071], ["Mg", 0.9727, 0.636, 0.6044], ["Mg", 0.4581, 0.0292, 0.4482], ["Sc", 0.6057, 0.8622, 0.1795], ["O", 0.8895, 0.1002, 0.2054], ["O", 0.9435, 0.7471, 0.2586], ["O", 0.1892, 0.1245, 0.9793], ["Sc", 0.9436, 0.6357, 0.8525], ["Sc", 0.5099, 0.5668, 0.005], ["O", 0.5671, 0.4231, 0.1033], ["O", 0.4808, 0.9034, 0.5688], ["Mg", 0.4926, 0.7894, 0.9051], ["O", 0.8157, 0.02, 0.7003], ["O", 0.2793, 0.7999, 0.6921], ["O", 0.8887, 0.4504, 0.8803], ["O", 0.8932, 0.0813, 0.9574], ["O", 0.9983, 0.815, 0.5594], ["O", 0.0868, 0.5281, 0.1563], ["Mg", 0.6331, 0.9872, 0.6696], ["O", 0.9703, 0.305, 0.089], ["Sc", 0.2036, 0.9225, 0.9822], ["Mg", 0.7079, 0.21, 0.4644], ["Mg", 0.5516, 0.5289, 0.4946], ["Sc", 0.2029, 0.9267, 0.2711], ["Sc", 0.8801, 0.9515, 0.5493], ["Sc", 0.2401, 0.6543, 0.7981], ["O", 0.7288, 0.8335, 0.5601], ["O", 0.9689, 0.233, 0.7826], ["Mg", 0.0641, 0.7242, 0.1255], ["O", 0.6095, 0.4837, 0.8752], ["Sc", 0.9258, 0.9194, 0.2212], ["Sc", 0.4001, 0.3991, 0.1622], ["O", 0.5895, 0.1263, 0.5569], ["O", 0.4162, 0.2359, 0.2554], ["O", 0.8111, 0.4797, 0.1971], ["O", 0.5836, 0.8423, 0.7753], ["Sc", 0.5888, 0.8072, 0.439], ["O", 0.4525, 0.6808, 0.4391], ["Sc", 0.5915, 0.3135, 0.9321], ["O", 0.4487, 0.3133, 0.803], ["Sc", 0.0556, 0.3925, 0.7692], ["O", 0.9503, 0.5985, 0.4351], ["Mg", 0.8635, 0.2594, 0.9262], ["Sc", 0.7387, 0.4457, 0.7364], ["O", 0.3661, 0.5816, 0.1597], ["O", 0.3738, 0.9149, 0.9115], ["O", 0.284, 0.9337, 0.4307], ["O", 0.8353, 0.0882, 0.452], ["Sc", 0.9318, 0.4829, 0.0633], ["Sc", 0.9955, 0.1359, 0.3908], ["O", 0.2341, 0.3354, 0.1121], ["O", 0.2879, 0.5264, 0.6842], ["O", 0.7761, 0.8898, 0.1173], ["O", 0.0344, 0.4592, 0.6071], ["O", 0.5462, 0.9362, 0.33], ["Mg", 0.029, 0.1273, 0.0788], ["Sc", 0.3025, 0.2882, 0.9189], ["O", 0.0681, 0.6901, 0.745], ["O", 0.1894, 0.73, 0.9891], ["O", 0.827, 0.7877, 0.8474], ["O", 0.0364, 0.9505, 0.3623], ["O", 0.4142, 0.6388, 0.8672], ["O", 0.6002, 0.5754, 0.6616], ["O", 0.3557, 0.1701, 0.4948], ["Sc", 0.2846, 0.1559, 0.1441], ["Sc", 0.3164, 0.612, 0.3309], ["O", 0.5924, 0.7327, 0.0364], ["Mg", 0.9003, 0.9513, 0.8394], ["Sc", 0.106, 0.3584, 0.2398], ["Mg", 0.8217, 0.1961, 0.6893], ["O", 0.2852, 0.0682, 0.6954], ["O", 0.6801, 0.7433, 0.2949], ["O", 0.0647, 0.9181, 0.1128], ["Sc", 0.3821, 0.3236, 0.4178], ["O", 0.9154, 0.659, 0.0291], ["O", 0.9622, 0.3133, 0.3525], ["Mg", 0.1116, 0.8448, 0.6907], ["Sc", 0.6472, 0.4313, 0.2712], ["Mg", 0.1891, 0.5025, 0.54], ["Sc", 0.7652, 0.0643, 0.0702], ["O", 0.2352, 0.4283, 0.3744], ["O", 0.3031, 0.9801, 0.1389], ["O", 0.4687, 0.3816, 0.5706], ["Sc", 0.1151, 0.124, 0.759], ["O", 0.7111, 0.5195, 0.4153], ["O", 0.1962, 0.2863, 0.7778], ["O", 0.518, 0.0769, 0.7828], ["O", 0.0787, 0.9539, 0.822], ["O", 0.7153, 0.2355, 0.0565], ["O", 0.1199, 0.5167, 0.8923], ["O", 0.0594, 0.0983, 0.5684], ["Mg", 0.2252, 0.0636, 0.5309], ["Mg", 0.3349, 0.7878, 0.5254], ["Mg", 0.4787, 0.0522, 0.9529], ["Sc", 0.2228, 0.5533, 0.0382], ["O", 0.4413, 0.2108, 0.0224], ["O", 0.5851, 0.0227, 0.0897], ["O", 0.3648, 0.448, 0.9757], ["O", 0.6799, 0.2619, 0.2996], ["O", 0.1932, 0.7487, 0.2632], ["O", 0.8358, 0.597, 0.7035], ["O", 0.1367, 0.1627, 0.2507], ["Mg", 0.8406, 0.2773, 0.2117], ["Mg", 0.5652, 0.1867, 0.1699], ["O", 0.2065, 0.6613, 0.4743], ["O", 0.7869, 0.3325, 0.5858], ["Mg", 0.8994, 0.4252, 0.484], ["Sc", 0.7027, 0.7305, 0.7058], ["Sc", 0.4546, 0.1996, 0.6581], ["Sc", 0.0624, 0.7444, 0.4007], ["Sc", 0.8182, 0.6277, 0.3154], ["Sc", 0.3992, 0.9362, 0.7312], ["O", 0.4752, 0.4582, 0.3333], ["O", 0.7204, 0.2778, 0.8131]]}, "run_times": ["r²SCAN and HSE06 on the channel's crystal in our DFT code (8 atoms): 8 s on 16 vCPUs (Intel Xeon).", "melt, quench and vibrations of the glass with PET-MAD, 6 runs (115 atoms): 2,374 to 2,617 s each on 4 vCPUs (AMD EPYC).", "r²SCAN relaxation of the glass in our DFT code, 6 runs (115 atoms): 91 to 563 s each on 16 vCPUs (AMD EPYC, Intel Xeon).", "levels of the glass in our DFT code, once with HSE06 and twice with dielectric-dependent PBE0, 6 runs (115 atoms): 310 to 725 s each on 16 vCPUs (AMD EPYC, Intel Xeon).", "melt and quench of the insulator on the channel with PET-MAD, 10 runs (288 atoms): 724 to 2,003 s each on 16 vCPUs (AMD EPYC, Intel Xeon).", "r²SCAN relaxation of the stack in our DFT code, 10 runs (384 atoms): 183 to 628 s each on 16 vCPUs (AMD EPYC, Intel Xeon)."]}